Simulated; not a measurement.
{"formula": "RbNa2VS4", "space_group": "I-42m", "property": "effective masses", "method": {"name": "r²SCAN+rVV10 without spin–orbit coupling or phonons, as the bare bands' conductivity masses, averaged over each edge's carriers at 300 K", "program": "The DFT code and BoltzTraP2 26.3.1", "known_error": "In our tests against HSE06 with spin–orbit coupling, r²SCAN's mean masses were 8% off for the electrons of 12 semiconductors and 13% off for the holes of nine, which were mostly too light."}, "notes": ["A carrier's mass is the harmonic mean over directions.", "The distance to the next band is the least at one k-point, among the states within 0.1 eV of the edge.", "Coordinates of k are in the reciprocal axes of the conventional cell.", "The remaining notes are on the crystal's structure and ground state.", "The gap in r²SCAN+rVV10 is typically 20 to 30% too narrow, by our tests."], "structure": {"cell": {"a": 7.078, "c": 8.362}, "sites": [["Rb", "2a", 0, 0, 0], ["Na", "4d", 0, 0.5, 0.25], ["V", "2b", 0, 0, 0.5], ["S", "8i", 0.1777, 0.1777, 0.3548]], "relaxed_in": "r²SCAN+rVV10", "starting_structure": "a calculated one from the Alexandria database"}, "values": {"electron_mass_mₑ": 1.4, "electron_masses_by_direction_mₑ": {"in the ab plane": 1.5, "along c": 1.2}, "electron_density_of_states_mass_mₑ": 1.3, "effective_density_of_conduction_states_at_300_K_per_cm3": 3.7e+19, "conduction_bottom_at": "zone-boundary point k = (0, 0, 1)", "distance_to_the_next_conduction_band_eV": 0.09, "hole_mass_mₑ": 1.9, "hole_masses_by_direction_mₑ": {"in the ab plane": 2.2, "along c": 1.5}, "hole_density_of_states_mass_mₑ": 4.1, "effective_density_of_valence_states_at_300_K_per_cm3": 2.1e+20, "valence_top_at": "zone-boundary point k = (0, 0, 1)", "distance_to_the_next_valence_band_eV": 0.0}, "ground_state": {"method": "r²SCAN+rVV10", "program": "dft", "energy_above_hull_meV_per_atom": 37, "magnetic_order": "none"}, "run_times": {"this_property": ["r²SCAN+rVV10 single point with band energies, 2 runs (8 atoms, 75 k-points): 13 s (bands at 50 k-points) and 14 s (bands at 36 k-points) on 4 vCPUs (Intel Xeon).", "r²SCAN+rVV10 single point with band energies, 4 runs (8 atoms, 75 k-points): from 5 s (bands at 143 k-points) to 15 s (bands at 320 k-points) on 16 vCPUs, summing to 44 s.", "BoltzTraP2, band interpolation and Boltzmann transport (8 atoms, 5 bands, 408 irreducible k-points): 12 s on 4 vCPUs (AMD EPYC).", "Together these used 14 vCPU-minutes."]}}